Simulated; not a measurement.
{"material": "amorphous Si₆₉N₂₂B₉ at 2.233 g/cm³", "family": "covalent amorphous films", "design": {"base": "Si", "second": "N", "second_percent": 22, "third": "B", "third_percent": 9, "fourth": null, "fourth_percent": 0, "packing": 88}, "nominal_atomic_percent": {"B": 9.0, "N": 22.0, "Si": 69.0}, "method": "One cell of this glass, which learned potentials quenched from the melt and DFT then relaxed. One cell's values scatter about the glass's. Springs hindered gas molecules from forming while it was hot, and where there is Si they also hinder any O from bonding to C or H. The density is an input. So fast a quench leaves far more dangling bonds than a real film has, and the composition may really crystallise or unmix. VASP then calculated the cells in r²SCAN+rVV10 at one k-point, without spin. A cell counts as relaxed if no force is over 0.15 eV/Å. A learned potential proposes how the ions follow a strain or a field, and directions in which it slides are pinned. That can leave one cell's modulus a fifth too high. The moduli are Voigt's averages, an upper bound. Neighbours are counted within 0.4 Å of the sum of their covalent radii but not across four-membered rings, and their means are over the atoms other than hydrogen. The mean bond length averages each kind of bond's median, and leaves out bonds to hydrogen. The formation energy is from the elements' crystals and molecules, whose runs had their own cutoff and k-meshes, with no correction. The electrons' responses are plain r²SCAN's. The spectrum is of independent electrons on a finer mesh, with the empty bands raised by HSE06's shift. The index is at 633 nm, from ε∞ in a finite field, with that spectrum's dispersion. A defect's absorption can pull a cell's index below √ε∞.", "check_against_measurements": {"summary": "Against measurements on deposited films, at their measured densities, this method's mean error, and its root-mean-square error in a change, were: Young's modulus 15% high and 31% (9 cases, and 4 with no value); index 31% high and 76% (10 cases, and 7 with no value); dielectric constant κ 4% low and 23% (13 cases, and 1 with no value). Over amorphous materials of all sorts, they were 1% high and 2% for 50 bond lengths, and 1% high and 13% for 53 coordination numbers. The index did no better than predicting no change. No formation energy or thermal conductivity was compared.", "properties": {"Young's modulus": {"bar": "missed, with an error in a change of 31%, against a bar of 22% and 143% for predicting no change", "least_change_taken_as_resolved": "37%"}, "dielectric constant κ": {"bar": "missed, with an error in a change of 23%, against a bar of 15% and 40% for predicting no change", "least_change_taken_as_resolved": "27%"}, "mean bond length": {"bar": "missed, with an error in a change of 2.7% among films, against a bar of 2% and 22% for predicting no change", "least_change_taken_as_resolved": "4%"}, "mean coordination number": {"bar": "missed, with an error in a change of 13% (15% among films), against a bar of 10% and 69% for predicting no change", "least_change_taken_as_resolved": "17%"}}, "failed": {"refractive index": "an error in a change of 76%, against a bar of 3.5% and 18% for predicting no change"}}, "atoms_in_the_cell": {"B": 9, "N": 21, "Si": 67}, "density_g_per_cm3": 2.233, "youngs_modulus_gpa": 131.431, "mean_coordination": 3.711, "mean_bond_length_angstrom": 2.124, "formation_energy_ev_per_atom": -0.18, "pressure_gpa": -3.991, "bulk_modulus_gpa": 80.652, "shear_modulus_gpa": 53.497, "hse06_gap_between_levels_at_gamma_ev": 0.886, "failures": ["It gave no response to a field. Its ε∞ was very uneven or far too large, as a level in the gap can make it, and is left out."], "structure_from_the_learned_potential": {"cubic_cell_side_angstrom": 11.912, "positions_angstrom": {"B": [[3.016, 9.914, 6.495], [8.432, 3.818, 10.955], [7.66, 0.944, 5.702], [2.71, 9.531, 1.338], [4.616, 1.137, 9.516], [2.594, 4.988, 4.515], [6.005, 1.128, 5.659], [1.865, 7.02, 3.155], [3.404, 5.215, 7.001]], "N": [[1.848, 7.938, 4.27], [2.763, 8.476, 6.854], [3.133, 1.268, 6.066], [3.28, 5.995, 8.295], [1.93, 1.007, 3.512], [2.803, 5.75, 5.761], [6.235, 9.867, 9.072], [3.301, 2.411, 1.595], [2.131, 10.256, 2.486], [4.056, 3.891, 6.891], [5.356, 2.193, 4.91], [7.074, 1.233, 2.756], [2.362, 10.567, 5.319], [3.607, 9.962, 0.277], [2.92, 3.566, 4.36], [3.736, 8.883, 9.464], [2.0, 5.611, 3.349], [5.966, 11.666, 0.503], [4.889, 1.435, 8.151], [3.961, 10.723, 7.323], [4.358, 11.707, 9.999]], "Si": [[7.256, 10.407, 0.487], [10.559, 1.869, 0.705], [2.281, 2.654, 2.985], [0.018, 5.109, 0.077], [1.551, 9.643, 4.049], [11.1, 4.344, 3.87], [9.721, 3.503, 2.219], [7.651, 9.864, 8.065], [11.616, 0.881, 5.682], [8.5, 2.862, 5.68], [6.586, 4.623, 11.029], [9.438, 6.758, 9.446], [7.312, 6.811, 10.455], [3.568, 6.425, 11.824], [6.184, 2.607, 3.428], [9.715, 6.948, 6.395], [0.171, 7.438, 11.667], [10.71, 10.863, 6.706], [6.633, 1.295, 1.033], [2.835, 7.775, 8.48], [7.855, 6.201, 7.69], [1.513, 11.864, 2.156], [10.137, 8.4, 0.808], [4.47, 0.408, 6.791], [9.666, 6.189, 4.206], [11.092, 11.767, 1.652], [9.592, 4.839, 0.319], [1.956, 0.411, 5.167], [7.465, 3.897, 7.499], [9.182, 3.487, 9.095], [10.904, 3.134, 5.981], [11.459, 10.004, 8.779], [0.847, 3.97, 10.029], [11.829, 6.665, 7.38], [3.073, 5.026, 9.845], [8.555, 11.827, 7.197], [0.951, 4.509, 2.372], [9.381, 9.126, 9.496], [11.11, 11.85, 10.204], [6.461, 8.989, 10.624], [4.565, 10.297, 8.898], [9.767, 8.423, 3.194], [7.019, 6.153, 2.527], [2.016, 7.638, 1.21], [11.075, 9.905, 4.536], [10.358, 0.104, 3.799], [7.678, 8.15, 6.388], [0.616, 7.94, 9.286], [7.268, 7.99, 4.016], [11.271, 4.388, 8.107], [8.471, 1.861, 11.421], [3.824, 2.777, 5.557], [4.324, 11.529, 11.756], [7.962, 4.197, 3.633], [1.927, 7.271, 5.892], [7.985, 0.186, 3.853], [2.629, 1.178, 0.514], [5.216, 3.196, 8.047], [0.596, 1.801, 11.108], [4.207, 8.608, 11.149], [4.715, 3.296, 10.273], [4.935, 3.004, 1.489], [9.712, 10.579, 11.88], [5.352, 5.27, 1.03], [8.405, 6.828, 0.661], [9.248, 1.071, 9.227], [7.657, 9.911, 2.846]]}}, "structure_relaxed_by_dft": {"cubic_cell_side_angstrom": 11.912, "positions_angstrom": {"B": [[2.981, 9.917, 6.492], [8.452, 3.804, 10.952], [7.661, 0.936, 5.716], [2.731, 9.515, 1.35], [4.601, 1.153, 9.508], [2.638, 4.997, 4.504], [6.003, 1.083, 5.679], [1.888, 7.014, 3.128], [3.413, 5.223, 6.996]], "N": [[1.85, 7.924, 4.257], [2.732, 8.484, 6.857], [3.124, 1.271, 6.053], [3.28, 6.006, 8.29], [1.951, 1.019, 3.504], [2.821, 5.759, 5.753], [6.204, 9.909, 9.039], [3.379, 2.406, 1.616], [2.117, 10.242, 2.485], [4.057, 3.897, 6.9], [5.385, 2.209, 4.965], [7.087, 1.299, 2.786], [2.321, 10.567, 5.314], [3.639, 9.958, 0.289], [2.957, 3.576, 4.355], [3.712, 8.906, 9.472], [2.056, 5.61, 3.319], [5.988, 11.705, 0.512], [4.858, 1.432, 8.14], [3.918, 10.733, 7.319], [4.347, 11.727, 10.013]], "Si": [[7.312, 10.464, 0.444], [10.543, 1.899, 0.728], [2.325, 2.659, 2.986], [0.029, 5.109, 0.086], [1.511, 9.623, 4.047], [11.175, 4.286, 3.901], [9.734, 3.545, 2.247], [7.578, 9.897, 7.986], [11.604, 0.831, 5.701], [8.491, 2.852, 5.683], [6.619, 4.618, 10.974], [9.577, 6.64, 9.264], [7.279, 6.807, 10.249], [3.576, 6.452, 11.786], [6.217, 2.663, 3.507], [9.634, 7.007, 6.573], [0.175, 7.445, 11.686], [10.711, 10.802, 6.736], [6.666, 1.34, 1.049], [2.823, 7.787, 8.489], [7.635, 6.243, 7.793], [1.55, 11.878, 2.141], [10.122, 8.419, 0.777], [4.455, 0.396, 6.775], [9.656, 6.015, 4.385], [11.124, 11.859, 1.764], [9.624, 4.822, 0.306], [1.94, 0.419, 5.164], [7.445, 3.889, 7.506], [9.178, 3.45, 9.089], [10.916, 3.086, 5.985], [11.36, 9.947, 8.85], [0.859, 3.967, 10.024], [11.833, 6.642, 7.39], [3.067, 5.022, 9.832], [8.581, 11.82, 7.212], [0.983, 4.501, 2.379], [9.258, 8.955, 9.33], [11.07, 11.808, 10.272], [6.519, 9.032, 10.567], [4.529, 10.327, 8.899], [9.75, 8.205, 3.227], [7.031, 6.226, 2.341], [2.033, 7.642, 1.198], [11.021, 9.798, 4.549], [10.334, 0.02, 3.872], [7.625, 8.182, 6.348], [0.602, 7.926, 9.301], [7.307, 8.012, 3.924], [11.236, 4.355, 8.12], [8.47, 1.846, 11.431], [3.833, 2.781, 5.565], [4.333, 11.544, 11.777], [7.985, 4.308, 3.612], [1.912, 7.263, 5.881], [7.986, 0.211, 3.866], [2.673, 1.2, 0.515], [5.216, 3.189, 8.037], [0.592, 1.811, 11.148], [4.254, 8.634, 11.137], [4.731, 3.311, 10.261], [4.99, 3.052, 1.518], [9.824, 10.702, 0.182], [5.358, 5.297, 0.946], [8.453, 6.823, 0.491], [9.236, 1.048, 9.253], [7.519, 9.989, 2.835]]}}, "run_times": ["melt and quenches on learned NEPs in LAMMPS, and an anneal on PET-MAD-S 1.6, 6 runs (97 to 103 atoms): 3,523 to 4,770 s each on 4 vCPUs (AMD EPYC).", "r²SCAN+rVV10 relaxation in VASP, 6 runs (97 to 103 atoms): 489 to 1,540 s each on 16 vCPUs (AMD EPYC, Intel Xeon).", "r²SCAN response to a field in VASP, 4 runs (97 to 103 atoms): 2,541 to 3,018 s each on 16 vCPUs (AMD EPYC, Intel Xeon).", "r²SCAN+rVV10 force constants in VASP, 4 runs (97 to 103 atoms): 708 to 1,443 s each on 16 vCPUs (AMD EPYC, Intel Xeon).", "r²SCAN+rVV10 elastic constants in VASP, 6 runs (97 to 103 atoms): 940 to 1,476 s each on 16 vCPUs (AMD EPYC, Intel Xeon).", "HSE06 levels in VASP, 4 runs (97 to 103 atoms): 118 to 172 s each on 16 vCPUs (AMD EPYC, Intel Xeon).", "r²SCAN optical spectrum in VASP, 4 runs (97 to 103 atoms): 499 to 898 s each on 16 vCPUs (AMD EPYC, Intel Xeon).", "r²SCAN response to a field in VASP (again, by damped steps, as the Born charges had missed their sum rule) (103 atoms): 10,773 s on 16 vCPUs (AMD EPYC)."]}